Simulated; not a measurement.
{"formula": "ZrTi2Pd4Sb4", "space_group": "Pm", "property": "electric field gradients and quadrupole couplings", "method": {"name": "r²SCAN", "program": "our DFT code", "known_error": "In our tests on 74 crystals, none a known magnet or with a U, 83 quadrupole couplings lay typically 10% from the measured ones, but small ones can be far off, and in four salts with nearly degenerate d orbitals Fe's Mössbauer splittings were mostly 1.6 to 3 times too large."}, "notes": ["The gradients are for atoms at rest. Vzz is the tensor's principal value of largest size. A coupling is the size of eQVzz/h, for the isotope's tabulated quadrupole moment Q (Stone, IAEA, INDC(NDS)-0833, 2021). A site's number counts its element's sites in the structure's order.", "Spin–orbit coupling is left out, which can move the gradients at and beside Sb. In our tests it moved some heavy elements' by next to nothing, and Bi's in Bi₂Se₃ by over half.", "The gradients are those of the magnetic state, whose order, uneven filling of the orbitals or slight distortion can give a site a gradient or an asymmetry that the structure's symmetry forbids. Where it makes a site's atoms differ, the largest is given. An NQR line leaves out the hyperfine field of that order, which would split it."], "caution": "Some of these results are doubtful; see the notes after them.", "structure": {"cell": {"a": 6.658, "b": 4.165, "c": 7.917, "beta": 90.47}, "sites": [["Zr", "1a", 0, 0, 0], ["Ti", "1b", 0.0835, 0.5, 0.4005], ["Ti", "1b", 0.5642, 0.5, 0.4959], ["Pd", "1a", 0.3869, 0, 0.2691], ["Pd", "1a", 0.9064, 0, 0.6403], ["Pd", "1b", 0.1589, 0.5, 0.7605], ["Pd", "1b", 0.6924, 0.5, 0.1357], ["Sb", "1a", 0.3123, 0, 0.5968], ["Sb", "1a", 0.7959, 0, 0.3256], ["Sb", "1b", 0.2927, 0.5, 0.0819], ["Sb", "1b", 0.745, 0.5, 0.8073]], "relaxed_in": "r²SCAN", "starting_structure": "a calculated one from the Open Quantum Materials Database"}, "values": {"sites": {"Zr": {"Vzz_1e21_V_per_m2": -4.53, "asymmetry": 0.89, "isotope": "91Zr", "quadrupole_coupling_size_MHz": 19.3, "highest_NQR_line_MHz": 5.19}, "Ti1": {"Vzz_1e21_V_per_m2": 0.63, "asymmetry": 0.69, "isotope": "49Ti", "quadrupole_coupling_size_MHz": 3.76, "highest_NQR_line_MHz": 0.766}, "Ti2": {"Vzz_1e21_V_per_m2": -1.47, "asymmetry": 0.5, "isotope": "49Ti", "quadrupole_coupling_size_MHz": 8.81, "highest_NQR_line_MHz": 1.84}, "Pd1": {"Vzz_1e21_V_per_m2": 1.81, "asymmetry": 0.27, "isotope": "105Pd", "quadrupole_coupling_size_MHz": 28.9, "highest_NQR_line_MHz": 8.55}, "Pd2": {"Vzz_1e21_V_per_m2": -1.9, "asymmetry": 0.84, "isotope": "105Pd", "quadrupole_coupling_size_MHz": 30.4, "highest_NQR_line_MHz": 8.24}, "Pd3": {"Vzz_1e21_V_per_m2": 1.82, "asymmetry": 0.56, "isotope": "105Pd", "quadrupole_coupling_size_MHz": 29.0, "highest_NQR_line_MHz": 8.26}, "Pd4": {"Vzz_1e21_V_per_m2": -2.45, "asymmetry": 0.03, "isotope": "105Pd", "quadrupole_coupling_size_MHz": 39.1, "highest_NQR_line_MHz": 11.7}, "Sb1": {"Vzz_1e21_V_per_m2": 10.9, "asymmetry": 0.84, "Vzz_axis": "towards a neighbouring Pd", "isotope": "121Sb", "quadrupole_coupling_size_MHz": 143, "highest_NQR_line_MHz": 38.8}, "Sb2": {"Vzz_1e21_V_per_m2": -7.36, "asymmetry": 0.95, "Vzz_axis": "at 44° to its shortest bond (to Pd)", "isotope": "121Sb", "quadrupole_coupling_size_MHz": 96.7, "highest_NQR_line_MHz": 25.8}, "Sb3": {"Vzz_1e21_V_per_m2": -6.4, "asymmetry": 0.16, "Vzz_axis": "along b", "isotope": "121Sb", "quadrupole_coupling_size_MHz": 84.0, "highest_NQR_line_MHz": 25.1}, "Sb4": {"Vzz_1e21_V_per_m2": -19.5, "asymmetry": 0.95, "Vzz_axis": "towards a neighbouring Ti", "isotope": "121Sb", "quadrupole_coupling_size_MHz": 256, "highest_NQR_line_MHz": 68.3}}}, "ground_state": {"method": "r²SCAN", "program": "our DFT code", "energy_above_hull_meV_per_atom": 85, "magnetic_order": "antiferromagnetic"}, "notes_on_the_results": {"notes": ["By Löwdin's projections, Sb1's p orbital along the axis of Vzz holds 1.17 electrons, and the two across it 1.25 each on average; Sb2's p orbital along the axis of Vzz holds 1.30 electrons, and the two across it 1.26 each on average; Sb4's p orbital along the axis of Vzz holds 1.30 electrons, and the two across it 1.15 each on average. These counts move charge from anions to cations, so they compare only between sites with like neighbours, and to about 0.03 electron. In our tests an imbalance of under 0.2 electron followed the gradient poorly.", "The gradient at Pd1, Pd2, Pd3 and Pd4 is what is left of large parts that cancel. In our repeats of gradients over 0.3 × 10²¹ V/m² that passed our other checks, our DFT code's and VASP's sizes differed by over a quarter at 3 of 36 sites of Pd and 12 of 55 of Pt.", "At Zr, Ti1, Ti2, Pd1, Pd2, Pd3 and Pd4, a coarser mesh of k-points may change the gradient by up to a quarter, or by 0.04 × 10²¹ V/m² where it is small.", "Where the asymmetry is near 1, Vzz's sign and axis say little.", "The remaining notes are on the crystal's structure and ground state.", "Only some starts reach its moments, and DFT often gives such a metal moments that the real one lacks, so this one's may not be real."]}, "run_times": {"this_property": ["Our DFT code, r²SCAN single point with electric field gradients, 2 runs (22 atoms, spin-polarised): 3.3 min (192 k-points) and 5.8 min (420 k-points) on 16 vCPUs (AMD EPYC).", "Our DFT code, r²SCAN single point (22 atoms, 192 k-points, spin-polarised): 4.0 min on 16 vCPUs (AMD EPYC).", "Together these used 3.5 vCPU-hours."]}}